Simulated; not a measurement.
{"formula": "RbCuH2", "space_group": "Fd-3m", "property": "relaxed structure and formation energy", "method": {"name": "r²SCAN", "program": "dft", "known_error": "On compounds other than oxides and halides in our tests, it missed measured formation enthalpies by 0.06 eV per atom and volumes by 1.6% on average. Its competing phases and elements may have used any of our builds. Put on one zero, their energies agreed within 0.13 meV per atom in nine of ten, but about one magnetic run in fifty ended in another state."}, "notes": ["A learned potential took the relaxation's first steps, and DFT finished it. No distortion of lower symmetry was looked for, except any that an order of spins or orbitals brings, so the crystal may be unstable against one.", "The hull is built from a list of measured and predicted phases of these elements, in the same method. Most of those were relaxed by a learned potential and then loosely by DFT, which in a few left the potential's cell as it was.", "In our tests the cohesive energies of 22 transition metals missed by 0.4 eV per atom on average, and a compound carries its elements' errors in proportion.", "The formation energy leaves out zero-point energy, which matters with so much hydrogen.", "The formation energy is relative to bcc Rb, fcc Cu and H₂ molecules.", "The gap in r²SCAN is typically 20 to 30% too narrow, by our tests."], "values": {"formation_energy_eV_per_atom": -0.135, "energy_above_hull_meV_per_atom": 58, "cohesive_energy_eV_per_atom": 2.46, "band_gap_eV": 2.37, "gap_is_direct": true, "least_direct_gap_eV": 2.37, "density_g_per_cm3": 4.29, "volume_Å3_per_atom": 14.61, "magnetic_order": "none", "dimensions_of_bonding": 3, "is_polar": false, "nearest_neighbours_Å": {"Cu–H": 1.68, "Rb–H": 3.22}, "neighbours": {"Rb": "12 H at 3.22 Å", "Cu": "4 H at 1.68 Å [CuH₄ tetrahedron]", "H": "2 Cu at 1.68 Å (180° apart) and 6 Rb at 3.22 Å"}, "shortest_distances_of_other_pairs_Å": {"Rb–Rb": 3.36, "Rb–Cu": 3.36, "Cu–Cu": 3.36}, "lowest_mixture_of_other_formulas": [{"formula": "RbCu2H3", "space_group": "Cmcm", "share_of_atoms": 0.75, "formation_energy_eV_per_atom": -0.092, "structure_is_from": "Alexandria"}, {"formula": "RbH", "space_group": "Fm-3m", "share_of_atoms": 0.25, "formation_energy_eV_per_atom": -0.257, "structure_is_from": "the Materials Project"}], "energy_above_that_mixture_meV_per_atom": -2}, "structure": {"origin_choice": 2, "cell": {"a": 7.762}, "sites": [["Rb", "8a", 0.125, 0.125, 0.125], ["Cu", "8b", 0.375, 0.375, 0.375], ["H", "16d", 0.5, 0.5, 0.5]], "relaxed_in": "r²SCAN", "before_relaxation": {"source": "a calculated one, made by putting other elements into a structure from the Materials Project or the Crystallography Open Database and relaxing it with the learned potential PET-OMat", "space_group": "P4_12_12", "cell": {"a": 5.532, "c": 7.88}, "sites": [["Rb", "4a", 0.2443, 0.2443, 0], ["Cu", "4a", 0.7525, 0.7525, 0], ["H", "8b", 0.004, 0.7513, 0.8769]]}}, "notes_on_the_results": {"notes": ["The crystal's relaxation began in space group P4_12_12 with 16 atoms in the primitive cell, and ended within 0.03 Å of the higher symmetry of space group Fd-3m.", "Through its 4 H, Cu shares corners with 4 Cu (Cu–H–Cu 180°). That count leaves out Rb.", "The crystal lies 58 meV per atom above another structure of this formula, one built by analogy with a form of Rb₂LiCuH₄, in space group Fddd. That structure has a formation energy of −0.194 eV per atom and 17.5 Å³ per atom, and is listed with 16 atoms in its primitive cell. On its own mesh of k-points, that structure's gap is 1.9 eV in r²SCAN.", "The relaxed crystal is itself among the listed phases, one from Alexandria.", "No moments survive from a start with parallel spins.", "The band gap is direct, at Γ."]}, "run_times": {"relaxation_and_ground_state": ["r²SCAN single point, 3 runs: from 6 s (8 atoms, 7×7×7 k-mesh) to 23 s (16 atoms, 36 k-points, spin-polarised) on 4 vCPUs (Intel Xeon), summing to 38 s.", "r²SCAN relaxation, 2 runs: 6 s (8 atoms, 5×5×5 k-mesh, 2 steps) and 15 s (16 atoms, 36 k-points, 6 steps) on 4 vCPUs (Intel Xeon).", "r²SCAN relaxation (16 atoms, 245 k-points, 2 steps): 11 s on 16 vCPUs (Intel Xeon).", "r²SCAN single point with band energies, 2 runs (8 atoms, 5×5×5 k-mesh): 5 s (bands at 6 k-points) and 8 s (bands at 32 k-points) on 4 vCPUs (Intel Xeon).", "Together these used 7.7 vCPU-minutes."]}}